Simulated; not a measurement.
{"material": "amorphous Ta₅₈Ti₃₅Nb₇ oxide", "family": "optical oxide films and glasses", "design": {"base": "Ta", "second": "Ti", "second_percent": 35, "third": "Nb", "third_percent": 7, "fourth": null, "fourth_percent": 0}, "nominal_atomic_percent": {"Nb": 2.11, "O": 69.92, "Ta": 17.44, "Ti": 10.53}, "method": "One cell of this glass, which learned potentials quenched from the melt and DFT then relaxed. One cell's values scatter about the glass's. Springs kept the hot anions from pairing. So fast a quench leaves more disorder than a real glass has, and the composition may really crystallise or unmix. VASP then calculated the cells in r²SCAN+rVV10 at one k-point, without spin. A cell counts as relaxed if no force is over 0.15 eV/Å. A learned potential proposes how the ions follow a strain or a field, and directions in which it slides are pinned. That can leave one cell's modulus a fifth too high. The moduli are Voigt's averages, an upper bound. Neighbours are counted within 1.32 times the cation's usual distance to its three nearest anions, and their means are over the cations. The mean bond length averages each kind of bond's median. The formation energy is from the elements' crystals and molecules, whose runs had their own cutoff and k-meshes, with no correction. The electrons' responses are plain r²SCAN's. The spectrum is of independent electrons on a finer mesh, with the empty bands raised by HSE06's shift. Tauc's line is fitted where α is 30,000 to 200,000 per cm, and no gap is given where it ends well below the cells' lowest transitions. The index is at 633 nm, from ε∞ in a finite field, with that spectrum's dispersion.", "check_against_measurements": {"summary": "Against measurements on dense films and bulk glasses of oxides and oxynitrides, this method's mean error, and its root-mean-square error in a change, were: density 1% low and 5% (45 cases); Young's modulus 18% low and 21% (29 cases); index 1% high and 3% (34 cases); dielectric constant κ 3% low and 37% (76 cases); Tauc gap 13% low and 23% (31 cases, and 1 with no value). Over amorphous materials of all sorts, they were 1% high and 2% for 50 bond lengths, and 1% high and 13% for 53 coordination numbers. No formation energy or thermal conductivity was compared.", "properties": {"density": {"bar": "met", "least_change_taken_as_resolved": "12%"}, "Young's modulus": {"bar": "missed, with an error in a change of 21% (23% among films), against a bar of 11% and 64% for predicting no change", "least_change_taken_as_resolved": "26%"}, "refractive index": {"bar": "missed, with an error in a change of 4.1% among films, against a bar of 3.5% and 19% for predicting no change", "least_change_taken_as_resolved": "7%"}, "dielectric constant κ": {"bar": "missed, with an error in a change of 37% (45% among films), against a bar of 15% and 90% for predicting no change", "least_change_taken_as_resolved": "57%"}, "Tauc gap": {"bar": "missed, with an error in a change of 23%, against a bar of 9% and 39% for predicting no change", "least_change_taken_as_resolved": "26%"}, "mean bond length": {"bar": "missed, with an error in a change of 2.7% among films, against a bar of 2% and 22% for predicting no change", "least_change_taken_as_resolved": "4%"}, "mean coordination number": {"bar": "missed, with an error in a change of 13% (15% among films), against a bar of 10% and 69% for predicting no change", "least_change_taken_as_resolved": "17%"}}}, "atoms_in_the_cell": {"Nb": 2, "O": 72, "Ta": 18, "Ti": 11}, "density_g_per_cm3": 6.29, "youngs_modulus_gpa": 98.372, "mean_coordination": 5.484, "mean_bond_length_angstrom": 1.947, "formation_energy_ev_per_atom": -3.095, "bulk_modulus_gpa": 78.897, "shear_modulus_gpa": 38.064, "failures": [], "structure_from_the_learned_potential": {"cubic_cell_side_angstrom": 11.104, "positions_angstrom": {"Nb": [[1.974, 4.279, 4.113], [10.51, 1.893, 3.721]], "O": [[0.261, 8.604, 11.099], [2.829, 11.102, 8.31], [7.873, 6.614, 3.659], [8.619, 8.995, 0.238], [4.049, 8.33, 3.119], [4.878, 7.55, 0.52], [1.649, 0.127, 5.755], [9.009, 9.176, 3.14], [1.933, 8.093, 5.197], [6.206, 4.165, 10.691], [0.266, 2.859, 10.718], [1.27, 4.529, 8.912], [5.411, 8.771, 5.066], [10.101, 9.205, 5.533], [10.495, 2.765, 5.498], [7.567, 8.284, 9.061], [7.394, 6.825, 6.444], [3.066, 10.047, 0.129], [2.312, 1.945, 0.562], [1.336, 2.215, 3.926], [5.239, 6.142, 4.66], [3.709, 4.009, 0.67], [3.616, 4.984, 7.477], [8.864, 3.92, 0.168], [8.597, 5.514, 8.938], [3.577, 8.378, 9.187], [10.64, 0.05, 3.736], [2.752, 5.952, 3.945], [6.395, 4.162, 6.004], [9.996, 2.481, 2.076], [8.65, 1.341, 4.401], [6.238, 6.472, 10.003], [7.928, 6.585, 0.683], [3.154, 2.919, 9.233], [3.304, 2.301, 6.152], [10.063, 7.328, 7.701], [4.464, 0.745, 10.287], [0.969, 2.163, 7.69], [0.169, 4.461, 3.61], [7.838, 1.335, 0.32], [8.373, 2.272, 6.926], [0.831, 9.314, 7.494], [6.822, 0.953, 9.01], [0.395, 10.931, 9.525], [5.112, 1.758, 1.356], [5.433, 5.165, 1.967], [1.313, 5.07, 0.735], [10.757, 6.246, 10.243], [5.261, 10.13, 7.677], [3.579, 3.246, 3.492], [10.252, 4.473, 7.26], [6.798, 8.465, 1.945], [1.341, 6.794, 7.732], [3.956, 7.433, 6.747], [1.571, 4.332, 5.891], [10.225, 0.329, 0.666], [9.039, 10.341, 9.133], [10.324, 6.896, 2.064], [6.146, 1.312, 5.956], [3.416, 5.806, 9.999], [7.857, 10.49, 6.445], [2.795, 0.417, 2.826], [10.691, 6.452, 5.35], [10.24, 0.549, 7.104], [9.456, 1.957, 9.158], [8.545, 4.371, 4.83], [6.98, 10.423, 4.108], [4.891, 10.262, 1.828], [6.369, 2.958, 3.531], [5.994, 9.883, 10.493], [2.18, 7.568, 1.388], [4.341, 11.066, 4.892]], "Ta": [[0.515, 6.821, 0.774], [4.909, 5.468, 0.138], [2.033, 3.656, 10.713], [0.327, 8.021, 6.161], [5.852, 10.48, 5.911], [0.934, 0.036, 7.769], [6.885, 8.163, 10.869], [8.362, 0.538, 7.996], [9.673, 2.206, 0.102], [3.145, 6.678, 8.269], [8.994, 10.39, 4.517], [3.518, 0.661, 1.107], [2.577, 3.393, 7.534], [2.788, 1.051, 4.717], [3.824, 7.378, 4.822], [4.12, 10.198, 9.248], [10.176, 9.98, 10.667], [7.197, 2.677, 5.233]], "Ti": [[10.28, 4.697, 5.247], [10.221, 2.607, 7.401], [3.614, 8.608, 1.272], [5.013, 3.4, 2.355], [7.776, 5.149, 10.578], [6.334, 0.705, 10.753], [6.958, 5.729, 5.101], [10.942, 5.743, 8.56], [5.757, 9.361, 3.105], [8.276, 7.043, 7.998], [8.533, 7.529, 2.349]]}}, "structure_relaxed_by_dft": {"cubic_cell_side_angstrom": 11.057, "positions_angstrom": {"Nb": [[1.985, 4.262, 4.101], [10.457, 1.958, 3.713]], "O": [[0.28, 8.522, 10.977], [2.846, 11.048, 8.272], [7.807, 6.549, 3.567], [8.592, 8.87, 0.211], [3.998, 8.393, 3.084], [4.852, 7.508, 0.556], [1.632, 0.096, 5.744], [8.968, 9.125, 3.123], [1.959, 8.091, 5.173], [6.123, 4.131, 10.646], [0.279, 2.826, 10.625], [1.323, 4.506, 8.853], [5.405, 8.732, 5.01], [10.096, 9.201, 5.5], [10.477, 2.756, 5.522], [7.478, 8.259, 8.97], [7.412, 6.878, 6.311], [3.014, 9.993, 0.16], [2.279, 1.965, 0.623], [1.342, 2.191, 3.918], [5.202, 6.112, 4.608], [3.668, 4.014, 0.755], [3.71, 4.932, 7.495], [8.821, 3.91, 0.059], [8.415, 5.504, 8.785], [3.578, 8.32, 9.182], [10.595, 0.105, 3.693], [2.741, 5.939, 3.915], [6.371, 4.186, 6.027], [9.943, 2.527, 2.044], [8.617, 1.385, 4.391], [6.098, 6.45, 9.908], [7.798, 6.51, 0.638], [3.185, 2.881, 9.232], [3.314, 2.256, 6.133], [10.063, 7.32, 7.679], [4.406, 0.724, 10.271], [1.002, 2.144, 7.692], [0.14, 4.369, 3.626], [7.785, 1.358, 0.386], [8.342, 2.281, 6.927], [0.861, 9.252, 7.512], [6.765, 0.973, 9.043], [0.409, 10.897, 9.514], [5.085, 1.791, 1.326], [5.429, 5.147, 2.004], [1.249, 5.006, 0.758], [10.656, 6.143, 10.162], [5.275, 10.058, 7.644], [3.569, 3.202, 3.522], [10.218, 4.456, 7.264], [6.755, 8.472, 1.898], [1.401, 6.747, 7.654], [3.979, 7.392, 6.719], [1.62, 4.312, 5.893], [10.137, 0.303, 0.672], [8.988, 10.293, 9.088], [10.234, 6.835, 2.027], [6.125, 1.308, 6.016], [3.335, 5.749, 10.023], [7.854, 10.444, 6.406], [2.757, 0.343, 2.82], [10.701, 6.417, 5.342], [10.204, 0.555, 7.101], [9.39, 1.924, 9.132], [8.506, 4.346, 4.818], [6.963, 10.424, 4.076], [4.955, 10.338, 1.773], [6.34, 2.932, 3.557], [5.944, 9.839, 10.437], [2.16, 7.452, 1.367], [4.367, 11.037, 4.838]], "Ta": [[0.466, 6.751, 0.735], [4.869, 5.468, 0.183], [2.054, 3.641, 10.681], [0.349, 8.016, 6.147], [5.865, 10.434, 5.875], [0.958, 0.037, 7.751], [6.819, 8.113, 10.782], [8.277, 0.564, 7.988], [9.648, 2.201, 0.114], [3.186, 6.625, 8.253], [8.981, 10.376, 4.479], [3.488, 0.652, 1.111], [2.631, 3.366, 7.517], [2.773, 1.016, 4.691], [3.822, 7.389, 4.798], [4.15, 10.137, 9.208], [10.133, 9.918, 10.602], [7.166, 2.684, 5.27]], "Ti": [[10.234, 4.682, 5.252], [10.217, 2.568, 7.419], [3.532, 8.545, 1.262], [5.0, 3.395, 2.379], [7.682, 5.103, 10.446], [6.271, 0.744, 10.807], [6.923, 5.718, 5.046], [10.966, 5.725, 8.474], [5.738, 9.393, 3.055], [8.248, 7.062, 7.9], [8.465, 7.506, 2.284]]}}, "run_times": ["melt and quench on the learned potential PET-MAD-S 1.6 (with VASP's single points, to correct its pressure), 6 runs (100 to 103 atoms): 5,015 to 8,744 s each on 4 vCPUs (AMD EPYC, Intel Xeon).", "r²SCAN+rVV10 relaxation in VASP, 6 runs (100 to 103 atoms): 326 to 3,262 s each on 16 vCPUs (AMD EPYC, Intel Xeon).", "r²SCAN response to a field in VASP, 4 runs (100 to 103 atoms): 2,190 to 3,337 s each on 16 vCPUs (AMD EPYC).", "r²SCAN response to a field in VASP (again, by damped steps, as the Born charges had missed their sum rule), 2 runs (103 atoms): 3,954 to 5,090 s each on 16 vCPUs (AMD EPYC).", "r²SCAN+rVV10 force constants in VASP, 4 runs (100 to 103 atoms): 687 to 1,165 s each on 16 vCPUs (AMD EPYC, Intel Xeon).", "r²SCAN+rVV10 elastic constants in VASP, with no result, 2 runs: 1,824 to 1,951 s each on 16 vCPUs (AMD EPYC, Intel Xeon).", "HSE06 levels in VASP, 4 runs (100 to 103 atoms): 194 to 401 s each on 16 vCPUs (AMD EPYC, Intel Xeon).", "r²SCAN optical spectrum in VASP, 4 runs (100 to 103 atoms): 783 to 1,024 s each on 16 vCPUs (AMD EPYC, Intel Xeon).", "r²SCAN+rVV10 elastic constants in VASP, 4 runs (100 to 103 atoms): 1,334 to 1,736 s each on 16 vCPUs (AMD EPYC)."]}